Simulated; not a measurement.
{"formula": "TaNb6W", "space_group": "P4/mmm", "property": "orbital make-up of the electronic states", "method": {"name": "r²SCAN, with Löwdin's projections of the states", "program": "our DFT code", "known_error": "In our tests on 61 crystals, our DFT code and VASP agreed within 0.05 eV on a centre and 1 point on a share nine times in ten, but another choice of orbitals often changes a share by 10 to 60% of itself, and typically moves a centre by 0.1 eV, or by 0.3 for an early metal's d and 0.7 for a metal's p."}, "notes": ["Our DFT code projects the states on free atoms' orbitals, made orthogonal by Löwdin's method, and our own script averages over energy, so counts and shares are approximate.", "A shell's centre is the mean energy of the middle 80% of its filled states, over all its element's atoms, and its marks are the means around their 10% and 90% points. Its count includes its share of the bonds, so a formally empty shell has one too.", "Energies are from the Fermi level, and states are counted down to −17 eV. A shell may have gaps between its marks, so its centre is a mean and needn't be a level. Weight in a distant band can pull a mark far out, and the centre too.", "Densities of states are of both spins, and are converged to about 5%, except beside narrow peaks and in dips. Those at the Fermi level are averaged over about 0.1 eV, so beside a steep edge they take in its tail.", "The rest of the states lies in shells that aren't named, such as most elements' outer s, or in no orbital, as between the atoms. Most metals' empty p shells aren't projected on, so their neighbours' counts and shares take in part of that weight.", "These states are calculated without spin–orbit coupling, which would split Ta 5d and W 5d."], "values": {"filled_shells": {"Ta 5d": {"electrons_per_atom": 3.9, "centre_eV": -1.62, "lower_mark_eV": -3.3, "upper_mark_eV": -0.3}, "Nb 4d": {"electrons_per_atom": 4.3, "centre_eV": -1.74, "lower_mark_eV": -3.5, "upper_mark_eV": -0.3}, "W 5d": {"electrons_per_atom": 4.9, "centre_eV": -1.87, "lower_mark_eV": -3.4, "upper_mark_eV": -0.4}}, "states_at_the_fermi_level_per_eV_per_atom": 1.2, "mean_states_per_eV_per_atom_in_ranges_from_the_fermi_level": {"−1.5 to 0 eV": 1.42, "−0.3 to 0 eV": 1.51, "0 to 0.3 eV": 1.07, "0 to 1.5 eV": 0.57}, "shares_at_the_fermi_level_percent": {"Nb 4d": 66, "Ta 5d": 12, "W 5d": 8, "the rest": 14}, "states_at_the_fermi_level_per_eV_per_atom_of_its_element": {"Ta 5d": 1.15, "Nb 4d": 1.05, "W 5d": 0.79}}, "structure": {"cell": {"a": 4.641, "c": 6.581}, "sites": [["Ta", "1a", 0, 0, 0], ["Nb", "1b", 0, 0, 0.5], ["Nb", "1c", 0.5, 0.5, 0], ["Nb", "4i", 0, 0.5, 0.2552], ["W", "1d", 0.5, 0.5, 0.5]], "relaxed_in": "r²SCAN", "starting_structure": "a calculated one from the Open Quantum Materials Database"}, "ground_state": {"method": "r²SCAN", "program": "our DFT code", "energy_above_hull_meV_per_atom": 19, "magnetic_order": "none"}, "notes_on_the_results": {"notes": ["Within 1.5 eV of the Fermi level the density of states, per eV and atom and averaged over about 0.1 eV, is highest (1.79) at the lower end of that range. Within 1.5 eV of the Fermi level it is lowest (0.37) at +1.00 eV."]}, "run_times": {"this_property": ["Our DFT code, r²SCAN single point with density of states (8 atoms, 384 k-points, 1,960-point k-mesh for the density of states): 14 s on 16 vCPUs (AMD EPYC)."]}}